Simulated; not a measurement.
{"formula": "KSb4F13", "space_group": "I4/m", "property": "effective masses", "method": {"name": "r²SCAN+rVV10 without spin–orbit coupling or phonons, as the bare bands' conductivity masses, averaged over each edge's carriers at 300 K", "program": "The DFT code and BoltzTraP2 26.3.1", "known_error": "We have no test on bands as narrow as its holes', whose masses depend strongly on the functional, and whose real carriers often hop as small polarons, while in our tests the electrons' masses of 12 semiconductors were 8% off HSE06's."}, "notes": ["A carrier's mass is the harmonic mean over directions.", "The distance to the next band is the least at one k-point, among the states within 0.1 eV of the edge.", "Spin–orbit coupling on its heavy atoms can change the masses markedly.", "Coordinates of k are in the reciprocal axes of the conventional cell.", "The remaining notes are on the crystal's structure and ground state.", "A real form can lie above another if it is made at high pressure or temperature. DFT can also misrank two forms, as r²SCAN puts rutile above anatase, and hcp Co above bcc.", "The gap of a halide in r²SCAN+rVV10 is typically 25 to 35% too narrow, by our tests."], "caution": "The crystal's structure or ground state is in some doubt; see the notes after the results.", "values": {"electron_mass_mₑ": 1.7, "electron_masses_by_direction_mₑ": {"in the ab plane": 2.6, "along c": 1.0}, "electron_density_of_states_mass_mₑ": 2.7, "effective_density_of_conduction_states_at_300_K_per_cm3": 1.1e+20, "conduction_bottom_at": "near k = (0, 0, 0.47)", "distance_to_the_next_conduction_band_eV": 0.32, "hole_mass_mₑ": 6.8, "hole_masses_by_direction_mₑ": {"in the ab plane": 9.5, "along c": 4.4}, "hole_density_of_states_mass_mₑ": 8.0, "effective_density_of_valence_states_at_300_K_per_cm3": 5.7e+20, "valence_top_at": "zone-boundary point k = (0.5, 0.5, 0.5)", "distance_to_the_next_valence_band_eV": 0.05}, "structure": {"cell": {"a": 9.913, "c": 5.556}, "sites": [["K", "2a", 0, 0, 0], ["Sb", "8h", 0.2256, 0.4944, 0], ["F", "2b", 0, 0, 0.5], ["F", "8h", 0.0683, 0.6178, 0], ["F", "16i", 0.1123, 0.2041, 0.2516]], "relaxed_in": "r²SCAN+rVV10", "starting_structure": "a calculated one from the Materials Project"}, "ground_state": {"method": "r²SCAN+rVV10", "program": "dft", "energy_above_hull_meV_per_atom": 63, "magnetic_order": "none"}, "notes_on_the_results": {"notes": ["The remaining notes are on the crystal's structure and ground state.", "The crystal lies 63 meV per atom above another structure of this formula, one from the Materials Project in space group I-4."]}, "run_times": {"this_property": ["r²SCAN+rVV10 single point with band energies, 5 runs (18 atoms, 32 k-points): from 5 s (bands at 31 k-points) to 18 s (bands at 320 k-points) on 16 vCPUs (AMD EPYC), summing to 65 s.", "BoltzTraP2, band interpolation and Boltzmann transport (18 atoms, 6 bands, 429 irreducible k-points): 6 s on 4 vCPUs (AMD EPYC).", "Together these used 18 vCPU-minutes."]}}